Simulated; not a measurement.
{"formula": "Zn2InGa3", "space_group": "C2/m", "property": "orbital make-up of the electronic states", "method": {"name": "r²SCAN, with Löwdin's projections of the states", "program": "our DFT code", "known_error": "In our tests on 61 crystals, our DFT code and VASP agreed within 0.05 eV on a centre and 1 point on a share nine times in ten, but another choice of orbitals often changes a share by 10 to 60% of itself, and typically moves a centre by 0.1 eV, or by 0.3 for an early metal's d and 0.7 for a metal's p."}, "notes": ["Our DFT code projects the states on free atoms' orbitals, made orthogonal by Löwdin's method, and our own script averages over energy, so counts and shares are approximate.", "A shell's centre is the mean energy of the middle 80% of its filled states, over all its element's atoms, and its marks are the means around their 10% and 90% points. Its count includes its share of the bonds, so a formally empty shell has one too.", "In our tests against measurement (in arXiv:1505.05245 and arXiv:2007.11150), r²SCAN put the d states of Zn and Cd 1.6 to 3.2 eV too high.", "Energies are from the Fermi level, and states are counted down to −17 eV. A shell may have gaps between its marks, so its centre is a mean and needn't be a level. Weight in a distant band can pull a mark far out, and the centre too.", "Densities of states are of both spins, and are converged to about 5%, except beside narrow peaks and in dips. Those at the Fermi level are averaged over about 0.1 eV, so beside a steep edge they take in its tail.", "The rest of the states lies in shells that aren't named, such as most elements' outer s, or in no orbital, as between the atoms. Most metals' empty p shells aren't projected on, so their neighbours' counts and shares take in part of that weight.", "These states are calculated without spin–orbit coupling, which would split In 5p."], "caution": "The crystal's structure or ground state is in some doubt; see the notes after the results.", "structure": {"cell": {"a": 13.114, "b": 4.201, "c": 9.239, "beta": 112.1}, "sites": [["Zn", "4i", -0.0056, 0, 0.3635], ["Zn", "4i", 0.357, 0, 0.9242], ["In", "4i", 0.3616, 0, 0.4397], ["Ga", "4i", 0.1478, 0, 0.2391], ["Ga", "4i", 0.1617, 0, 0.9227], ["Ga", "4i", 0.502, 0, 0.2077]], "relaxed_in": "r²SCAN", "starting_structure": "a calculated one from the Alexandria database"}, "values": {"filled_shells": {"Zn 3d": {"electrons_per_atom": 9.9, "centre_eV": -7.93, "lower_mark_eV": -8.3, "upper_mark_eV": -7.6}, "In 5s": {"electrons_per_atom": 1.4, "centre_eV": -4.93, "lower_mark_eV": -8.6, "upper_mark_eV": -1.5}, "In 5p": {"electrons_per_atom": 1.9, "centre_eV": -3.53, "lower_mark_eV": -8.5, "upper_mark_eV": -0.6}, "Ga 4s": {"electrons_per_atom": 1.3, "centre_eV": -6.13, "lower_mark_eV": -9.9, "upper_mark_eV": -1.6}, "Ga 4p": {"electrons_per_atom": 2.3, "centre_eV": -3.71, "lower_mark_eV": -8.5, "upper_mark_eV": -0.7}}, "states_at_the_fermi_level_per_eV_per_atom": 0.29, "mean_states_per_eV_per_atom_in_ranges_from_the_fermi_level": {"−1.5 to 0 eV": 0.33, "−0.3 to 0 eV": 0.29, "0 to 0.3 eV": 0.29, "0 to 1.5 eV": 0.34}, "shares_at_the_fermi_level_percent": {"Ga 4p": 50, "In 5p": 17, "Ga 4s": 15, "In 5s": 5, "Zn 3d": 1, "the rest": 12}, "states_at_the_fermi_level_per_eV_per_atom_of_its_element": {"Zn 3d": 0.011, "In 5s": 0.095, "In 5p": 0.29, "Ga 4s": 0.086, "Ga 4p": 0.29}}, "ground_state": {"method": "r²SCAN", "program": "our DFT code", "energy_above_hull_meV_per_atom": 62, "magnetic_order": "none"}, "notes_on_the_results": {"notes": ["Within 1.5 eV of the Fermi level the density of states, per eV and atom and averaged over about 0.1 eV, is highest (0.42) at +1.45 eV. Within 1.5 eV of the Fermi level it is lowest (0.28) at −0.25 eV.", "The remaining notes are on the crystal's structure and ground state.", "The crystal's relaxation moved far from the starting structure."]}, "run_times": {"this_property": ["Our DFT code, r²SCAN single point with density of states (12 atoms, 324 k-points, 2,312-point k-mesh for the density of states): 61 s on 16 vCPUs (AMD EPYC)."]}}